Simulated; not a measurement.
{"formula": "Ba2VO3F", "space_group": "Pmmn", "property": "lattice thermal conductivity", "of": {"temperature_K": 300}, "method": {"name": "the phonons' Boltzmann equation with three-phonon, four-phonon and isotope scattering but none by spins, and wave-like tunnelling between branches, on forces from r²SCAN+U", "program": "The DFT code, phono3py 4.13 and FourPhonon 1.3, with our own scripts for the force constants", "known_error": "Our test against measurement left out runs that failed such a check."}, "notes": ["The crystal is taken as perfectly ordered, and any mixing of its elements on one kind of site, as in a solid solution, would usually lower the conductivity, and greatly if their masses differ widely.", "An element's sites are numbered in the order in which the structure lists them.", "Wavevectors q are in the reciprocal axes of the conventional cell.", "The remaining notes are on the crystal's structure and ground state.", "In our tests on oxides, the gap in r²SCAN with a U missed measured ones by 0.5 eV on average, and was about as often too wide as too narrow.", "r²SCAN+U can choose the wrong magnetic order, or give one to a crystal that really has none.", "With a U, an order of the d orbitals can distort a crystal far more than it really does."], "caution": "Some of these results are doubtful; see the notes after them.", "structure": {"origin_choice": 2, "cell": {"a": 3.929, "b": 4.168, "c": 13.576}, "sites": [["Ba", "2a", 0.25, 0.25, 0.1064], ["Ba", "2a", 0.25, 0.25, 0.3774], ["V", "2a", 0.25, 0.25, 0.7672], ["O", "2a", 0.25, 0.25, 0.9054], ["O", "2b", 0.25, 0.75, 0.2565], ["O", "2b", 0.25, 0.75, 0.752], ["F", "2a", 0.25, 0.25, 0.5826]], "relaxed_in": "r²SCAN+U (U = 1 eV on V)", "starting_structure": "a calculated one from the Open Quantum Materials Database"}, "values": {"conductivity_W_per_m_K": null}, "ground_state": {"method": "r²SCAN+U", "program": "dft", "energy_above_hull_meV_per_atom": 5, "magnetic_order": "antiferromagnetic"}, "notes_on_the_results": {"notes": ["Those differ slightly, which adds to the error of any difference between the runs, and can by itself fail a check.", "The conductivity isn't settled, since the fitted force constants miss the cubic forces by 30.5%, where the limit is 25%. That is a failure of the fit, which in a magnet or a metal can come of the electrons changing their state as the atoms move.", "The solution itself came to 2.28 W/(m K), as a mean over directions. That and the figures below may be far off, and count as no values. The force constants were fitted to the forces in 50 randomly displaced supercells, with Born charges found by perturbation theory with PBEsol+U, on the crystal as relaxed in that, with a U of 2.4 eV on V.", "By direction, the solution came to 2.98 W/(m K) along a, 2.66 along b and 1.21 along c.", "The forces are those of the antiferromagnetic state that was calculated, at 0 K. Its spins or orbitals then have less symmetry than the crystal, so the fit averages the force constants over their domains, and misses the harmonic forces by 8.7%. Heat that the spins carry is left out, and so is their scattering of phonons. That scattering would lower the lattice's part, above all where the spins are disordered. In our test at 300 K, MnF₂, MnO and MnTe, and NiO and Fe₂O₃ with a U, came out at 0.7 to 1.4 times their measured conductivities, but Cr₂O₃ at 3.4 times.", "The heat capacity is 2.25 MJ/(m³ K). In displacements as large as classical thermal motion's, the cubic forces are 23% of the harmonic ones. The strongest bonds set that figure, which says little of a loosely held atom. Over all the modes, most of which carry little heat, the phonons' widths are on average 5.4% of their frequencies. Four-phonon collisions make 11% of the scattering of those that carry the heat.", "Half of the heat is carried by phonons below 56 cm⁻¹, and nine tenths below 271, in a spectrum that reaches 665. Half is carried by free paths of over 12 nm, in modes that hold 1.1% of the heat capacity. Half is carried by phonons that are faster than 2.3 km/s, and half by those that live longer than 4.5 ps. These medians follow whichever modes still carry the heat, so more scattering can raise them. Those figures are of the mean over directions. In the worst one, half of the heat is carried by modes that hold 0.08% of the heat capacity, and the carriers' velocities have a median component that way of 1.8 km/s, and their lifetimes a median of 10 ps. In the best, those are 1.1%, 2.0 km/s and 3.5 ps.", "By frequency, in steps of 50 cm⁻¹ from zero, the shares of the heat are 47, 30, 8, 1, 3, 3, 3 and 3%, with 3% above 400. By branch, counted from the lowest at each wavevector, the first 6 carry 18, 18, 13, 7, 12 and 4%, and the other 36 together 28%.", "These are the 8 modes with the largest shares of the heat on this mesh of 507 wavevectors, each with its number of equivalent wavevectors, its frequency, speed and lifetime, and their joint share: branch 1 at q = (0, 1/13, 0), ×2, 15 cm⁻¹, 2.5 km/s, 93 ps, 3.5%; branch 2 at q = (0, 0, 1/3), ×2, 17 cm⁻¹, 1.9 km/s, 110 ps, 3.4%; branch 3 at q = (1/13, 0, 0), ×2, 35 cm⁻¹, 5.2 km/s, 20 ps, 3.4%; branch 5 at q = (1/13, 1/13, 1/3), ×8, 58 cm⁻¹, 4.0 km/s, 7.4 ps, 2.7%; branch 2 at q = (0, 1/13, 1/3), ×4, 24 cm⁻¹, 2.4 km/s, 33 ps, 2.5%; branch 3 at q = (1/13, 1/13, 0), ×4, 47 cm⁻¹, 4.9 km/s, 8.9 ps, 2.4%; branch 1 at q = (0, 0, 1/3), ×2, 16 cm⁻¹, 1.8 km/s, 74 ps, 2.2%; branch 1 at q = (1/13, 0, 0), ×2, 14 cm⁻¹, 2.3 km/s, 62 ps, 2.0%. The modes nearest Γ also stand for the longer waves that the mesh misses, so their shares, and those of the lowest frequencies, depend on the mesh.", "It would be 13% higher without four-phonon scattering, the same with one isotope of each element, and 1% lower by relaxation times, which treat every collision as resisting the flow. Tunnelling between modes gives 14% of it, or 0.32 W/(m K), which is left out of the shares of the heat above. Our own correction for the longest sound waves, which phono3py's mesh samples poorly, gives 12% of the conductivity. In grains of 100 nm, whose walls scatter every phonon, it is 1.83 W/(m K), or 80% as much. That includes 0.32 W/(m K) of tunnelling, which was calculated again with the walls' scattering added to the modes' widths. Of the heat in those grains, tunnelling aside, half is carried below 70 cm⁻¹ and nine tenths below 313, and the lowest three branches carry 40%. With tunnelling, the conductivity within such a grain is 2.52 W/(m K) along a, 2.11 along b and 0.86 along c. Tunnelling isn't calculated again for the mean values without four-phonon scattering and with one isotope of each element, but is held at 0.32 W/(m K).", "By the fitted force constants, the lowest optical mode at Γ is 39 cm⁻¹, moving the atoms mostly along a, with 69% of its kinetic energy on Ba (43% on Ba2 and 27% on Ba1), 14% on V and 12% on O; and the lowest mode of the waves that double the cell, at q = (0, 0, 1/2), is 21 cm⁻¹, moving the atoms mostly along b, with 72% of its kinetic energy on Ba (46% on Ba1 and 26% on Ba2), 13% on V and 13% on O. Under 40 cm⁻¹ the fit can be off by tens of cm⁻¹, and can hide a weak instability. A mode can be low because its atoms are heavy, so these shares needn't show which atom is held most loosely.", "At 300 K its phonons are strongly damped. Heat then also shifts their frequencies, which is left out, and can change the value by a third or more.", "A separate calculation of its harmonic spectrum, by frozen waves, found no imaginary mode at its own wavevectors.", "The remaining notes are on the crystal's structure and ground state.", "The crystal's relaxation began in space group P4/nmm with 14 atoms in the primitive cell, and didn't keep that symmetry.", "The lowest calculated mixture of competing phases rests on the fitted energy of V, with which that metal's compounds are usually off by 0.1 eV for each of its atoms, and seldom by over 0.3. Alloys and other metal-rich compounds of V are left out in r²SCAN+U, and one of them might lower the mixture."]}, "run_times": {"this_property": ["Drawing of randomly displaced supercells: 2 s on 4 vCPUs (AMD EPYC).", "r²SCAN+U single point, 53 runs (spin-polarised): from 87 s (84 atoms, 6 k-points) to 29 min (140 atoms, 6 k-points) on 16 vCPUs, summing to 6.5 h.", "r²SCAN+U single point, with its SCF unconverged (140 atoms, 6 k-points, spin-polarised): 83 min on 16 vCPUs (Intel Xeon).", "r²SCAN+U single point (140 atoms, 6 k-points, spin-polarised): 3.0 h on 32 vCPUs (Intel Xeon).", "PBEsol+U single point, 2 runs (28 atoms, 24 k-points, spin-polarised): 17 to 22 s each on 16 vCPUs (Intel Xeon).", "PBEsol+U search for the lowest filling of the orbitals (28 atoms, 9 k-points, spin-polarised, light settings): 2.7 min on 4 vCPUs (Intel Xeon).", "PBEsol+U relaxation, 2 runs (28 atoms, spin-polarised): 29 s (100 k-points, 2 steps) and 43 s (24 k-points, 9 steps) on 16 vCPUs.", "PBEsol+U single point with band energies, 3 runs (28 atoms, 100 k-points, spin-polarised): from 63 s (bands at 70 k-points) to 1.9 min (bands at 51 k-points) on 16 vCPUs, summing to 4.4 min.", "PBEsol+U DFPT permittivity and Born charges with their ground state (28 atoms, 60 k-points, 240-point k-mesh for the field's response in a reduced basis, spin-polarised): 18 min on 32 vCPUs (Intel Xeon).", "phono3py and FourPhonon, phonon Boltzmann transport with three-phonon scattering and randomly sampled four-phonon processes, after a fit of force constants to given forces (14 atoms, 507 three-phonon q-points): 3.7 min on 16 vCPUs (AMD EPYC).", "Together these used 234 vCPU-hours."]}}